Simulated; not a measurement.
{"formula": "SrSbSe2F", "space_group": "P4/nmm", "property": "Bader charges", "method": {"name": "r²SCAN+rVV10, with Bader's analysis of the density", "program": "our DFT code", "known_error": "In our tests on over 100 crystals, our DFT code's and VASP's mean charges of an element differed by 0.01 e in the median, and by about 0.3 e at most, in perchlorates, where our DFT code's match a calculation with all the electrons."}, "notes": ["Sites are numbered by element in the order of the structure's list, and are given only where an element's atoms differ by 0.05 e or more.", "A Bader charge is not an oxidation state: in a salt it's usually smaller, and in an alloy it also counts how the atoms share the space.", "Our own script averages the atoms' charges, and gives any maximum of the density on a bond between two like atoms of a non-metal or metalloid to those atoms.", "Electrons between the atoms, as in an electride, count as an atom's unless the density has a maximum there.", "The values leave out spin–orbit coupling.", "The remaining notes are on the crystal's structure and ground state.", "The ground state's two gaps alone don't show whether spin–orbit coupling has inverted the bands."], "caution": "The crystal's structure or ground state is in some doubt; see the notes after the results.", "values": {"mean_charges_e": {"Sr": 1.62, "Sb": 1.01, "Se": -0.88, "F": -0.86}, "charges_of_unlike_sites_e": {"Se1": -0.72, "Se2": -1.04}, "mean_basin_volumes_Å3": {"Sr": 17.1, "Sb": 23.6, "Se": 32.5, "F": 13.6}}, "structure": {"origin_choice": 2, "cell": {"a": 4.082, "c": 14.318}, "sites": [["Sr", "2c", 0.25, 0.25, 0.099], ["Sb", "2c", 0.25, 0.25, 0.633], ["Se", "2c", 0.25, 0.25, 0.3895], ["Se", "2c", 0.25, 0.25, 0.8094], ["F", "2a", 0.75, 0.25, 0]], "relaxed_in": "r²SCAN+rVV10", "starting_structure": "a calculated one from the Materials Project"}, "ground_state": {"method": "r²SCAN+rVV10", "program": "our DFT code", "energy_above_hull_meV_per_atom": 0, "magnetic_order": "none"}, "notes_on_the_results": {"notes": ["The remaining notes are on the crystal's structure and ground state.", "The ground state's bands, in r²SCAN+rVV10, touch or overlap only slightly, and that functional can close a real gap."]}, "run_times": {"this_property": ["Our DFT code, r²SCAN+rVV10 single point with Bader charges (10 atoms, 243 k-points): 10 s on 4 vCPUs (AMD EPYC)."]}}